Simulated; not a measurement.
{"material": "amorphous Al₃₈Y₂₃Si₂₁B₁₈ oxide", "family": "silicate glasses and oxynitrides", "design": {"base": "Al", "second": "Si", "second_percent": 21, "third": "Y", "third_percent": 23, "fourth": "B", "fourth_percent": 18, "nitrogen": 0}, "nominal_atomic_percent": {"Al": 14.59, "B": 6.91, "O": 61.61, "Si": 8.06, "Y": 8.83}, "method": "One cell of this glass, which learned potentials quenched from the melt and DFT then relaxed. One cell's values scatter about the glass's. Springs kept the hot anions from pairing. So fast a quench leaves more disorder than a real glass has, and the composition may really crystallise or unmix. VASP then calculated the cells in r²SCAN+rVV10 at one k-point, without spin. A cell counts as relaxed if no force is over 0.15 eV/Å. A learned potential proposes how the ions follow a strain or a field, and directions in which it slides are pinned. That can leave one cell's modulus a fifth too high. The moduli are Voigt's averages, an upper bound. Neighbours are counted within 1.32 times the cation's usual distance to its three nearest anions, and their means are over the cations. The mean bond length averages each kind of bond's median. The formation energy is from the elements' crystals and molecules, whose runs had their own cutoff and k-meshes, with no correction. The electrons' responses are plain r²SCAN's. The spectrum is of independent electrons on a finer mesh, with the empty bands raised by HSE06's shift. Tauc's line is fitted where α is 30,000 to 200,000 per cm, and no gap is given where it ends well below the cells' lowest transitions. The index is at 633 nm, from ε∞ in a finite field, with that spectrum's dispersion.", "check_against_measurements": {"summary": "Against measurements on dense films and bulk glasses of oxides and oxynitrides, this method's mean error, and its root-mean-square error in a change, were: density 1% low and 5% (45 cases); Young's modulus 18% low and 21% (29 cases); index 1% high and 3% (34 cases); dielectric constant κ 3% low and 37% (76 cases); Tauc gap 13% low and 23% (31 cases, and 1 with no value). Over amorphous materials of all sorts, they were 1% high and 2% for 50 bond lengths, and 1% high and 13% for 53 coordination numbers. No formation energy or thermal conductivity was compared.", "properties": {"density": {"bar": "met", "least_change_taken_as_resolved": "12%"}, "Young's modulus": {"bar": "missed, with an error in a change of 21% (23% among films), against a bar of 11% and 64% for predicting no change", "least_change_taken_as_resolved": "26%"}, "refractive index": {"bar": "missed, with an error in a change of 4.1% among films, against a bar of 3.5% and 19% for predicting no change", "least_change_taken_as_resolved": "7%"}, "dielectric constant κ": {"bar": "missed, with an error in a change of 37% (45% among films), against a bar of 15% and 90% for predicting no change", "least_change_taken_as_resolved": "45%"}, "Tauc gap": {"bar": "missed, with an error in a change of 23%, against a bar of 9% and 39% for predicting no change", "least_change_taken_as_resolved": "26%"}, "mean bond length": {"bar": "missed, with an error in a change of 2.7% among films, against a bar of 2% and 22% for predicting no change", "least_change_taken_as_resolved": "4%"}, "mean coordination number": {"bar": "missed, with an error in a change of 13% (15% among films), against a bar of 10% and 69% for predicting no change", "least_change_taken_as_resolved": "17%"}}}, "atoms_in_the_cell": {"Al": 14, "B": 7, "O": 61, "Si": 8, "Y": 9}, "density_g_per_cm3": 3.278, "youngs_modulus_gpa": 88.626, "mean_coordination": 4.737, "mean_bond_length_angstrom": 1.902, "formation_energy_ev_per_atom": -3.198, "static_dielectric_constant": 8.049, "refractive_index": 1.667, "tauc_gap_ev": 6.348, "bulk_modulus_gpa": 77.509, "shear_modulus_gpa": 33.841, "electronic_dielectric_constant": 2.734, "hse06_gap_between_levels_at_gamma_ev": 5.72, "failures": [], "structure_from_the_learned_potential": {"cubic_cell_side_angstrom": 10.771, "positions_angstrom": {"Al": [[6.182, 2.5, 1.11], [2.668, 3.333, 1.301], [8.299, 6.727, 5.087], [8.709, 4.027, 0.093], [5.47, 7.933, 5.738], [2.841, 7.712, 3.813], [0.615, 9.919, 4.909], [2.809, 7.154, 1.049], [8.154, 8.438, 0.278], [9.405, 9.332, 8.916], [8.144, 9.804, 5.037], [4.092, 4.343, 10.155], [5.94, 10.492, 10.477], [4.466, 5.121, 1.988]], "B": [[6.5, 5.881, 0.446], [0.507, 7.214, 5.415], [7.852, 5.176, 6.724], [8.99, 6.674, 2.441], [5.801, 10.067, 7.882], [8.479, 0.388, 7.421], [5.107, 5.696, 5.977]], "O": [[1.004, 6.814, 0.999], [5.601, 6.225, 4.818], [1.292, 8.281, 4.926], [1.508, 4.046, 5.01], [3.194, 8.084, 10.376], [8.007, 6.588, 3.345], [8.425, 9.986, 6.764], [0.137, 9.303, 8.079], [4.571, 4.448, 6.088], [5.69, 0.655, 7.739], [9.009, 2.81, 9.601], [9.749, 9.874, 4.387], [2.364, 4.387, 7.582], [4.354, 0.526, 4.225], [2.044, 1.855, 2.08], [10.001, 7.107, 5.076], [1.317, 10.702, 3.453], [5.433, 9.665, 2.645], [2.389, 8.587, 2.315], [10.466, 4.538, 0.087], [4.666, 3.575, 8.617], [1.489, 10.642, 6.295], [7.891, 2.931, 1.213], [3.428, 2.143, 6.722], [1.202, 4.309, 2.181], [6.653, 7.388, 0.56], [7.107, 0.265, 4.37], [5.729, 1.399, 2.329], [7.915, 6.551, 6.846], [7.333, 9.995, 0.626], [6.162, 5.382, 1.76], [10.656, 2.178, 3.896], [8.587, 0.217, 8.789], [9.724, 9.566, 10.67], [4.065, 8.429, 4.805], [5.445, 5.572, 10.179], [5.146, 6.629, 7.018], [4.042, 6.831, 2.465], [5.428, 9.359, 6.775], [1.774, 10.198, 0.355], [7.167, 8.285, 4.959], [3.22, 5.374, 0.672], [6.018, 9.422, 9.053], [1.112, 6.357, 6.338], [8.391, 1.644, 6.864], [0.667, 1.138, 8.52], [4.219, 10.489, 0.048], [3.445, 4.068, 3.033], [10.391, 0.74, 1.679], [2.417, 3.331, 10.307], [2.675, 10.103, 8.563], [8.381, 7.985, 9.315], [6.403, 1.475, 10.395], [8.303, 4.763, 5.473], [9.818, 5.598, 2.338], [7.74, 5.423, 10.599], [7.296, 4.467, 7.707], [10.706, 3.966, 7.045], [9.143, 7.805, 1.673], [4.619, 3.378, 0.891], [1.942, 6.215, 3.782]], "Si": [[5.792, 0.267, 3.467], [1.224, 4.766, 6.463], [2.939, 9.655, 10.152], [2.044, 4.664, 3.613], [1.172, 10.515, 7.926], [0.635, 1.315, 2.791], [3.795, 3.576, 7.239], [0.286, 5.416, 1.317]], "Y": [[0.247, 9.218, 1.607], [8.778, 0.914, 0.197], [6.078, 7.57, 2.798], [9.508, 2.933, 5.493], [3.33, 10.635, 2.186], [6.863, 2.451, 8.436], [0.561, 3.146, 9.115], [6.67, 6.756, 8.761], [3.83, 0.136, 6.242]]}}, "structure_relaxed_by_dft": {"cubic_cell_side_angstrom": 10.752, "positions_angstrom": {"Al": [[6.175, 2.5, 1.105], [2.691, 3.328, 1.291], [8.256, 6.708, 5.102], [8.713, 4.011, 0.104], [5.449, 7.927, 5.715], [2.832, 7.719, 3.83], [0.604, 9.899, 4.883], [2.814, 7.16, 1.055], [8.153, 8.416, 0.279], [9.415, 9.3, 8.909], [8.163, 9.772, 4.962], [4.082, 4.335, 10.118], [5.926, 10.476, 10.491], [4.473, 5.132, 1.986]], "B": [[6.517, 5.855, 0.425], [0.484, 7.199, 5.428], [7.785, 5.196, 6.765], [8.976, 6.637, 2.468], [5.807, 10.052, 7.879], [8.499, 0.385, 7.376], [5.032, 5.696, 5.967]], "O": [[1.015, 6.81, 0.991], [5.543, 6.234, 4.807], [1.27, 8.257, 4.914], [1.539, 4.017, 5.001], [3.232, 8.073, 10.359], [7.986, 6.502, 3.361], [8.51, 9.991, 6.668], [0.167, 9.242, 8.083], [4.51, 4.439, 6.067], [5.694, 0.657, 7.736], [9.002, 2.786, 9.598], [9.749, 9.823, 4.25], [2.331, 4.342, 7.576], [4.37, 0.535, 4.228], [2.06, 1.861, 2.074], [9.948, 7.109, 5.113], [1.328, 10.71, 3.457], [5.413, 9.639, 2.64], [2.378, 8.579, 2.324], [10.461, 4.512, 0.108], [4.639, 3.546, 8.593], [1.455, 10.621, 6.278], [7.88, 2.933, 1.23], [3.416, 2.103, 6.685], [1.244, 4.309, 2.178], [6.631, 7.382, 0.515], [7.135, 0.27, 4.311], [5.704, 1.387, 2.299], [7.802, 6.582, 6.854], [7.319, 9.964, 0.649], [6.163, 5.38, 1.75], [10.637, 2.21, 3.875], [8.574, 0.185, 8.748], [9.706, 9.534, 10.667], [4.01, 8.474, 4.858], [5.467, 5.531, 10.132], [5.06, 6.634, 7.006], [4.052, 6.846, 2.467], [5.492, 9.336, 6.761], [1.757, 10.157, 0.352], [7.151, 8.276, 4.909], [3.244, 5.389, 0.67], [5.987, 9.4, 9.063], [1.094, 6.318, 6.325], [8.379, 1.658, 6.852], [0.653, 1.111, 8.522], [4.206, 10.488, 0.058], [3.482, 4.058, 3.03], [10.391, 0.766, 1.656], [2.411, 3.35, 10.283], [2.683, 10.077, 8.537], [8.36, 7.976, 9.291], [6.408, 1.464, 10.385], [8.254, 4.792, 5.507], [9.855, 5.6, 2.376], [7.77, 5.417, 10.608], [7.251, 4.463, 7.737], [10.654, 3.92, 7.002], [9.093, 7.78, 1.703], [4.62, 3.375, 0.873], [1.98, 6.2, 3.794]], "Si": [[5.791, 0.267, 3.449], [1.2, 4.725, 6.447], [2.939, 9.642, 10.132], [2.083, 4.65, 3.616], [1.17, 10.479, 7.911], [0.644, 1.335, 2.783], [3.764, 3.538, 7.219], [0.311, 5.406, 1.32]], "Y": [[0.229, 9.209, 1.644], [8.765, 0.901, 0.201], [6.103, 7.562, 2.757], [9.414, 2.944, 5.431], [3.321, 10.631, 2.192], [6.866, 2.448, 8.427], [0.557, 3.131, 9.088], [6.555, 6.875, 8.765], [3.82, 0.088, 6.225]]}}, "run_times": ["melt and quench on the learned potential PET-MAD-S 1.6 (with VASP's single points, to correct its pressure), 6 runs (99 atoms): 2,499 to 7,925 s each on 4 vCPUs (AMD EPYC, Intel Xeon).", "r²SCAN+rVV10 relaxation in VASP, 6 runs (99 atoms): 199 to 1,339 s each on 16 vCPUs (AMD EPYC, Intel Xeon).", "r²SCAN response to a field in VASP, 4 runs (99 atoms): 855 to 1,438 s each on 16 vCPUs (AMD EPYC, Intel Xeon).", "r²SCAN+rVV10 force constants in VASP, 4 runs (99 atoms): 439 to 877 s each on 16 vCPUs (AMD EPYC, Intel Xeon).", "r²SCAN+rVV10 elastic constants in VASP, 6 runs (99 atoms): 618 to 1,548 s each on 16 vCPUs (AMD EPYC, Intel Xeon).", "HSE06 levels in VASP, 4 runs (99 atoms): 167 to 265 s each on 16 vCPUs (AMD EPYC).", "r²SCAN optical spectrum in VASP, 4 runs (99 atoms): 470 to 594 s each on 16 vCPUs (AMD EPYC, Intel Xeon)."]}